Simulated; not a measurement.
{"formula": "CdAlSbTe", "space_group": "R3m", "property": "point defect", "of": {"defect": "Cr on Al's site"}, "method": {"name": "HSE06 supercell at one k-point, with the atoms held where r²SCAN+rVV10 left them after a search in PBEsol, and corrected for its size", "program": "VASP 6.6.1, with our DFT code for the band gap and the permittivities, and pydefect 0.10.1 for the correction", "known_error": "Twelve levels of V to Ni in five semiconductors, none an oxide or halide, lay 0.2 eV too near the valence band on average and up to 0.75."}, "notes": ["Charges from +3 to −3 were calculated, in a supercell of 48 atoms whose images lie 11.8 Å apart. There, at one mean-value k-point, away from Γ, VASP relaxed 39 defect structures with PBEsol, and then, with r²SCAN+rVV10, the best at each charge that the defect held. A relaxation stops, often at its first step in the second functional, once it is predicted to gain under 4 meV more in the first or 8 meV in the second, and that gain is counted. One that runs out of steps may have up to 50 meV left. The size correction (after Kumagai and Oba) uses a static permittivity of 11.0 to 11.6 by axis.", "Only the nearest neighbours are listed, so longer bonds may be left out.", "The remaining notes are on the crystal's structure and ground state.", "The gap in r²SCAN+rVV10 is typically 20 to 30% too narrow, by our tests.", "With spin–orbit coupling a gap in r²SCAN+rVV10 is usually too narrow, so it needn't be nearer the real one than the gap without."], "caution": "Some of these results are doubtful; see the notes after them.", "structure": {"cell": {"a": 4.44, "c": 22.177}, "sites": [["Cd", "3a", 0, 0, 0], ["Al", "3a", 0, 0, 0.4946], ["Sb", "3a", 0, 0, 0.1249], ["Te", "3a", 0, 0, 0.614]], "relaxed_in": "r²SCAN+rVV10", "starting_structure": "a calculated one from the Materials Project"}, "values": {"host_band_gap_eV": 1.78, "stable_charges": [0, -1, -2], "transition_levels": [{"charges": "0/-1", "above_valence_band_eV": 0.62, "below_conduction_band_eV": 1.16}, {"charges": "-1/-2", "above_valence_band_eV": 1.61, "below_conduction_band_eV": 0.17}]}, "ground_state": {"method": "r²SCAN+rVV10", "program": "our DFT code", "energy_above_hull_meV_per_atom": 15, "magnetic_order": "none"}, "notes_on_the_results": {"notes": ["VASP then ran HSE06 on five of the defect's structures and on the perfect cell, with the atoms held. Those are the states that were stable in r²SCAN or might become so, with any other spin that lay lowest in PBEsol but that neither of the two could hold, and the hybrid hasn't tested any other charge. The valence-band top is the perfect cell's highest level, moved by r²SCAN's step from its k-point to the true top, and the gap of 1.8 eV is HSE06's by our DFT code. These values leave out spin–orbit coupling, which narrows the ground state's gap by 0.23 eV.", "As the Fermi level rises through the gap, the defect's charge goes from 0 to −1, then −2. (0/−1) lies 0.62 eV above the valence-band top and 1.16 eV below the conduction-band bottom. (−1/−2) lies 1.61 eV above the valence-band top and 0.17 eV below the conduction-band bottom. No positive state was found to be stable in the gap (though the crossing (+1/0) lies only 0.06 eV inside the valence band).", "Counting from the valence-band top, the study from r²SCAN+rVV10's energies, in the same gap, has (+1/0) at 0.13 eV; (0/−1) at 0.85 eV; (−1/−2) at 1.56 eV.", "At a charge of 0, with three unpaired electrons and 84% of the atoms' spin on one Cr, it has 1 Te at 2.63 Å and 3 Sb at 2.68 Å, where Al had 1 Te at 2.65 Å and 3 Sb at 2.69 Å. At a charge of −1, with four unpaired electrons and 93% of the atoms' spin on one Cr, it has 1 Te at 2.65 Å and 3 Sb at 2.70 Å, where Al had 1 Te at 2.65 Å and 3 Sb at 2.69 Å. At a charge of −2, with five unpaired electrons and 93% of the atoms' spin on one Cr, it has 1 Te at 2.68 Å and 3 Sb at 2.70 Å, where Al had 1 Te at 2.65 Å and 3 Sb at 2.69 Å.", "In HSE06 some of the charge is in a band at a charge of +3, so that state is left out.", "Where Cr has a partly filled d or f shell, its levels are less sure, since its structures and spins come from semilocal functionals, and a hybrid too can misplace such a shell. That near the conduction-band bottom, and at so high a charge, (−1/−2) may not lie in the gap at all, given the error of the correction for the cell's size."]}, "run_times": {"this_property": ["Our DFT code, r²SCAN single point, 2 runs (4 atoms): 2 s (75 k-points) and 7 s (338 k-points) on 4 vCPUs.", "Our DFT code, r²SCAN single point with band energies, 3 runs (4 atoms): from 3 s (75 k-points, bands at 3 k-points) to 14 s (196 k-points, bands at 4 k-points) on 4 vCPUs (AMD EPYC), summing to 23 s.", "Our DFT code, HSE06 single point with band energies (4 atoms, 75 k-points, bands at 1 k-point): 25 s on 16 vCPUs (AMD EPYC).", "Our DFT code, r²SCAN DFPT Γ-point phonons, permittivity and Born charges with their ground state (4 atoms, 108 k-points, 432-point k-mesh for the density and further k-points of its own for the field's response): 3.5 min on 4 vCPUs (Intel Xeon).", "pydefect, finite-size charge corrections, 46 runs: 2 to 4 s each on 4 vCPUs, summing to 1.9 min.", "Its runs, timed or not, include those on the perfect crystal, and the semilocal search for the defect's structures."]}}